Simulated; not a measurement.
{"formula": "HfZrZn17", "space_group": "R3m", "property": "plasma frequency and Fermi velocity", "method": {"name": "r²SCAN", "program": "The DFT code and BoltzTraP2 26.3.1", "known_error": "In our tests on 28 metals, its plasma frequencies missed the measured ones by 13% in the median and were mostly too high, most of all in the magnets Fe and FeSn, at 1.7 and 2.6 times the measured."}, "notes": ["BoltzTraP2 interpolated the bands from 1794 irreducible k-points. The sums over the Fermi surface are at 300 K, without spin–orbit coupling. The plasma frequency is Drude's, unscreened. All electrons are taken to have one mean free path λ, which isn't calculated. Correlations that make electrons heavier are left out."], "values": {"plasma_frequency_eV": 3.9, "rms_fermi_velocity_1e5_m_per_s": 6.38, "resistivity_times_mean_free_path_1e-16_ohm_m2": 22.2, "lowest_plasma_frequency_eV": 3.67, "highest_plasma_frequency_eV": 4.33, "resistivity_times_mean_free_path_along_best_axis_1e-16_ohm_m2": 19.3, "resistivity_times_mean_free_path_along_worst_axis_1e-16_ohm_m2": 24.0}, "structure": {"cell": {"a": 8.693, "c": 12.743}, "sites": [["Hf", "3a", 0, 0, -0.0001], ["Zr", "3a", 0, 0, 0.3319], ["Zn", "3a", 0, 0, 0.566], ["Zn", "3a", 0, 0, 0.7679], ["Zn", "9b", 0.1598, 0.8402, 0.1508], ["Zn", "9b", 0.1658, 0.8342, 0.4988], ["Zn", "9b", 0.1718, 0.8282, 0.8485], ["Zn", "18c", 0.0009, 0.3034, 0.666]], "relaxed_in": "r²SCAN", "starting_structure": "a calculated one from the Alexandria database"}, "ground_state": {"method": "r²SCAN", "program": "dft", "energy_above_hull_meV_per_atom": 11, "magnetic_order": "none"}, "notes_on_the_results": {"notes": ["The plasma frequency is 3.67 eV in the ab plane and 4.33 along c, with a root mean square of 3.90. On their own k-mesh, these sums have 0.21 states per eV and atom at the Fermi level.", "The resistivity times λ is 24.0 × 10⁻¹⁶ Ω m² in the ab plane and 19.3 along c, with a harmonic mean of 22.2."]}, "run_times": {"this_property": ["r²SCAN single point with band energies, 9 runs (19 atoms, 175 k-points): from 18 s (bands at 44 k-points) to 6.0 min (bands at 1,794 k-points) on 16 vCPUs (AMD EPYC), summing to 15 min.", "BoltzTraP2, band interpolation and Boltzmann transport, 5 runs (19 atoms, 4 bands): from 3 s (44 irreducible k-points) to 22 s (1,794 irreducible k-points) on 4 vCPUs (AMD EPYC), summing to 41 s.", "Together these used 4.0 vCPU-hours."]}}